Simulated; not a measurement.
{"formula": "FeSiO3", "space_group": "Pbca", "property": "relaxed structure and ground state", "method": {"name": "r²SCANh", "program": "dft", "in_general": "The crystal is relaxed with density functional theory in a plane-wave PAW code, using r²SCANh, a hybrid of r²SCAN with a tenth of exact exchange, with spin. DFT starts from a learned potential's guess (PET-MAD or PET-OMat) where that lies near the starting structure, and from the starting structure too where the guess goes far. A few collinear magnetic orders are tried wherever a moment survives, and the relaxation keeps the starting symmetry unless such an order lowers it. All this is at 0 K, for perfectly ordered crystals, without zero-point energy, spin–orbit coupling, a Hubbard U or long-range dispersion forces. Here r²SCAN relaxes each crystal first and searches its magnetic orders. r²SCANh then relaxes it again on a coarser k-mesh, and its energy is corrected to the usual mesh by the change that r²SCAN shows between the two. That leaves an error of about 2 meV per atom in an insulator, and up to 20 in a metal. Where both functionals give a crystal no moments and a gap of over 0.15 eV, and r²SCAN shows that the coarser mesh displaces its structure, that is corrected in the same way."}, "values": {"volume_Å3_per_atom": 10.91, "density_g_per_cm3": 4.02, "formation_energy_eV_per_atom": -2.443, "band_gap_eV": 2.49, "least_direct_gap_eV": 2.49, "magnetic_order": "antiferromagnetic", "net_spin_moment_μB_per_formula_unit": 0.0, "largest_atomic_spin_moment_μB": 3.48}, "structure": {"cell": {"a": 5.238, "b": 18.42, "c": 9.044}, "sites": [["Fe", "8c", 0.126, 0.1248, 0.1556], ["Fe", "8c", 0.1256, 0.1226, 0.5095], ["Si", "8c", 0.0521, 0.7254, 0.6607], ["Si", "8c", 0.2164, 0.026, 0.8334], ["O", "8c", 0.0415, 0.6873, 0.1584], ["O", "8c", 0.0582, 0.6853, 0.5031], ["O", "8c", 0.0787, 0.5518, 0.7038], ["O", "8c", 0.1795, 0.196, 0.7344], ["O", "8c", 0.1908, 0.5655, 0.9814], ["O", "8c", 0.2186, 0.5621, 0.3325]], "relaxed_in": "r²SCANh", "starting_structure": "a measured one from the Crystallography Open Database", "before_relaxation": {"space_group": "Pbca", "cell": {"a": 5.239, "b": 18.417, "c": 9.073}, "sites": [["Fe", "8c", 0.1259, 0.1242, 0.1539], ["Fe", "8c", 0.1338, 0.1223, 0.5145], ["Si", "8c", 0.0486, 0.7276, 0.661], ["Si", "8c", 0.211, 0.0268, 0.8346], ["O", "8c", 0.039, 0.6847, 0.166], ["O", "8c", 0.06, 0.6881, 0.5039], ["O", "8c", 0.084, 0.5523, 0.7027], ["O", "8c", 0.182, 0.1977, 0.736], ["O", "8c", 0.193, 0.567, 0.9804], ["O", "8c", 0.215, 0.5611, 0.3374]]}}, "measured": ["Measured at an unlisted temperature: a = 5.239 Å, b = 18.417 Å and c = 9.073 Å (Hugh-Jones et al., Physics and Chemistry of Minerals, 1997; COD 9006422). That crystal was made under high pressure. The relaxed volume is 0.3% smaller. In the measured cell, the relaxed fractional coordinates put every atom within 0.09 Å of its measured place."], "notes_on_the_results": {"notes": ["Relaxed FeSiO₃: space group Pbca, 80 atoms in the primitive cell, 10.91 Å³ per atom, 4.02 g/cm³", "Neighbours: Fe1 has 6 O at 2.06 to 2.22 Å [FeO₆ octahedron, angles 82 to 98°]. Fe2 has 6 O (4 at 1.96 to 2.12 and 2 at 2.46 to 2.68 Å) [1 more O at 3.09 Å]. Si1 and Si2 have 4 O at 1.60 to 1.66 Å [SiO₄ tetrahedron, angles 101 to 117°]. O1 and O6 have 1 Si at 1.61 to 1.62 Å and 3 Fe at 2.09 to 2.22 Å. O2 and O5 have 1 Si at 1.60 to 1.61 Å and 2 Fe at 1.96 to 2.14 Å. O3 and O4 have 2 Si at 1.63 to 1.66 Å (132 to 139° apart) and 1 Fe at 2.46 to 2.68 Å. The shortest Fe–Si distance is 2.88 Å, Fe–Fe 3.01 Å and Si–Si 3.02 Å.", "Formation energy: −2.443 eV per atom, from ferromagnetic bcc Fe (space group Im-3m), Si (space group Fd-3m) and O₂ molecules.", "Magnetism: antiferromagnetic, with no net moment. Spins are parallel out to 3.20 Å, and opposed in all of the Fe2–Fe2 pairs at 4.71 Å and in all of the Fe1–Fe2 pairs at 4.84 Å. The spins form alternating (010) layers, 4.7 Å apart. The moments within atomic spheres, whose radii are about 0.4 of each atom's shortest bond and so grow with it, are Fe1 ±3.48, Fe2 ±3.34, O1 ±0.09, O2 ±0.08, O5 ±0.07, O6 ±0.09 μB. r²SCAN searched the magnetic orders from 79 collinear starts, and its best with opposed spins was then relaxed in r²SCANh, as were parallel spins. In r²SCANh it lies 1.8 meV per Fe below them. In r²SCAN itself, the best order with opposed spins lies 2.5 meV per Fe below parallel spins.", "r²SCAN had relaxed the crystal to 10.95 Å³ per atom.", "Band gap (r²SCANh): 2.49 eV, direct, at Γ. On this structure r²SCAN's gap is 0.93 eV, and direct."]}, "run_times": {"this_calculation": ["The learned potential PET-OMat, first guess at the structure, which DFT may not use (80 atoms): 17 s on 4 vCPUs (AMD EPYC).", "r²SCAN single point, 86 runs (80 atoms): from 13 s (18 k-points, light settings) to 4.2 min (18 k-points, spin-polarised, light settings) on 16 vCPUs, summing to 1.7 h.", "r²SCAN single point, 2 runs (80 atoms, 4 k-points, spin-polarised): 85 to 86 s each on 4 vCPUs (Intel Xeon).", "r²SCAN relaxation (80 atoms, 24 k-points, spin-polarised, 10 steps): 2.7 min on 16 vCPUs (AMD EPYC).", "r²SCANh single point, 3 runs (80 atoms, spin-polarised): from 2.0 min (4 k-points) to 5.7 min (6 k-points) on 32 vCPUs, summing to 11 min.", "PBEsol+U single point, 4 runs (80 atoms, 6 k-points, spin-polarised): 82 s to 5.9 min each on 4 vCPUs, summing to 15 min.", "PBEsol+U search for the lowest filling of the orbitals, 2 runs (80 atoms, 6 k-points, spin-polarised, light settings): 4.0 to 4.7 min each on 16 vCPUs (AMD EPYC).", "r²SCANh single point, 2 runs (80 atoms, 4 k-points, spin-polarised): 11 to 18 min each on 32 vCPUs.", "r²SCANh relaxation, 2 runs (80 atoms, 4 k-points, spin-polarised): 4.3 min (7 steps) and 16 min (8 steps) on 32 vCPUs.", "r²SCAN single point with band energies, 2 runs (80 atoms, 40 k-points, spin-polarised): 4.2 min (bands at 21 k-points) and 6.1 min (bands at 72 k-points) on 16 vCPUs (AMD EPYC).", "r²SCANh single point with band energies (80 atoms, 6 k-points, bands at 2 k-points, spin-polarised): 4.6 min on 32 vCPUs (AMD EPYC).", "Together these used 69 vCPU-hours."]}}